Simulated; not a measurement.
{"formula": "CdSe", "space_group": "P6_3mc", "property": "barrier to an ion's migration", "of": {"ion": "Cd", "charge": 2, "mechanism": "interstitial", "path": "the easiest"}, "method": {"name": "r²SCAN+rVV10 in a supercell, on paths from nudged elastic bands in the learned potential PET-MAD", "program": "The DFT code, with UPET 0.3.1 and ASE 3.30 for the paths", "known_error": "For insulators' own interstitials we have compared only four barriers with measurements, and plain r²SCAN was 0.2 to 0.4 eV too low for F in three fluorites, and 0.06 for Ag in AgBr."}, "notes": ["The barrier is the least energy, above the lowest form of one isolated interstitial, at which the hops that were found join into an endless path. The energy to make the interstitial, its binding to other defects, and zero-point motion are left out.", "The supercell has 48 atoms and repeats every 11.1 Å, with the crystal's lattice held. The interstitial is made by adding Cd²⁺, against a uniform background charge, so no polaron goes with it.", "The potential's own values, the hops' lengths and the size corrections come from structures that the learned potential PET-MAD relaxed and DFT didn't. The potential was trained on r²SCAN, and has no notion of charge.", "Each energy has its own size correction, for the strain between the defect and its periodic copies, which the potential finds in a cell of 192 atoms.", "Fixed settings of the search for hops, unless a run says otherwise: BFGS relaxes the defect's forms to 0.015 eV/Å or for 150 steps, whichever comes first. A band starts with 5 to 9 images between its ends, and has springs of 1 eV/Å² and the improved tangent. FIRE moves it to 0.3 eV/Å or for 25 steps, and then, with its top image climbing and looser limits for the others, to 0.04 eV/Å or for 80 steps. A band that passes a resting place is split there. A top image that hasn't settled is then moved on its own, by BFGS. A hop is given up if its ends relax to other places, if over 0.12 eV/Å is left on its top image, or if an atom jumps over 2.2 Å between images. In a larger cell BFGS relaxes each form and saddle to 0.01 eV/Å or for 110 steps, with a saddle kept from moving along its band. Any band still running 120 minutes into the search is stopped, and so is any relaxation at 180 minutes.", "Fixed settings of DFT's correction of a hop: it takes up to 10 quasi-Newton steps, which start from the potential's force constants and move no atom over 0.2 Å. They end once the next is predicted to change the energy by under 0.02 eV, or 0.06 after the last that is allowed, and that change is added. A saddle whose first forces reach 0.15 eV/Å (rms) is also tested by a step off it."], "caution": "Some of these results are doubtful; see the notes after them.", "values": {"barrier_eV": 0.35, "path_crosses_the_crystal": "in the ab plane", "hops_calculated_in_DFT": [{"between": "form A and form B", "atoms_move_by_Å": [2.72, 2.08], "saddle_above_the_lowest_form_eV": 0.35}, {"between": "form A and form A", "atoms_move_by_Å": [3.5, 2.71], "saddle_above_the_lowest_form_eV": 0.38}, {"between": "form A and form B", "atoms_move_by_Å": [3.5, 2.87], "saddle_above_the_lowest_form_eV": 0.39}], "energy_above_the_lowest_form_eV": {"form A": 0.0, "form B": 0.35}, "size_correction_in_the_barrier_eV": -0.09, "by_the_learned_potential_alone": {"barrier_eV": 0.29, "energies_along_the_limiting_hop_without_size_correction_eV": [0.0, 0.13, 0.19, 0.23, 0.29, 0.37, 0.37]}}, "structure": {"cell": {"a": 4.317, "c": 7.041}, "sites": [["Cd", "2b", "1/3", "2/3", 0], ["Se", "2b", "1/3", "2/3", 0.3759]], "relaxed_in": "r²SCAN+rVV10", "starting_structure": "a measured one from the Crystallography Open Database"}, "ground_state": {"method": "r²SCAN+rVV10", "program": "dft", "energy_above_hull_meV_per_atom": 0, "magnetic_order": "none"}, "notes_on_the_results": {"notes": ["As the potential relaxes it, without DFT, the interstitial can rest in several forms. Form A is at (0.00, 0.00, 0.15), with 6 Se at 2.84 to 3.09 Å and 4 Cd at 3.06 to 3.58 Å. Form B, which is 0.29 eV higher, is at (0.67, 0.33, 0.20), with 4 Se at 2.56 to 2.71 Å and 4 Cd at 2.75 to 3.12 Å.", "For the limiting saddle, the other form and the other saddles, DFT's energy is that of a structure which the potential relaxed and DFT didn't, since DFT's forces on it were already small.", "In the potential the limiting hop only rises, with no saddle, so its top is the interstitial at its upper end.", "On the potential's interstitial and saddle, r²SCAN+rVV10 found forces of 0.07 eV/Å (rms). Relaxing the interstitial in r²SCAN+rVV10 moved atoms by up to 0.07 Å. That took 1 step for the interstitial.", "Joining hops into one network in all three directions takes 0.38 eV, by a calculation that rests partly on structures which only the potential relaxed.", "In the supercell the potential has 0.37 eV for the saddle that limits its own easiest path, and on the same structures, with no atom moved, a second potential, PET-OMat, has 0.70 eV.", "The search follows a limited number of forms and hops, and can miss a lower path. Of 14 candidate hops, 11 were followed to a saddle, and 4 of those proved to be several hops in a row.", "The remaining notes are on the crystal's structure and ground state.", "At its size, the gap in r²SCAN+rVV10 is typically 20 to 40% too narrow, by our tests, and can be under half the real one."]}, "run_times": {"this_property": ["The learned potential PET-MAD, relaxations and nudged elastic bands for an interstitial's hops (49 atoms, at least 11 paths, minima and saddles relaxed again with 193 atoms): 16 min on 16 vCPUs (Intel Xeon).", "The learned potential PET-MAD, finite-difference Hessian to precondition DFT's steps, 5 runs (49 atoms): 22 to 27 s each on 4 vCPUs (Intel Xeon), summing to 2.0 min.", "r²SCAN+rVV10 single point, 6 runs (49 atoms, 1 k-point, charged cell): 3.4 to 4.2 min each on 4 vCPUs, summing to 24 min.", "Together these used 5.9 vCPU-hours."]}}